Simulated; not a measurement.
{"formula": "CoGeAs", "space_group": "P2_1/c", "property": "magnetic ground state among collinear orders", "method": {"name": "r²SCAN", "program": "dft", "known_error": "On metals of V to Ni other than oxides and halides in our tests, it told rightly whether a magnet has a net moment or is an antiferromagnet in 82 of 96, made strong magnets' net moments 14% too large on average, and gave moments to 13 of 22 that have no magnetic order. Its competing phases and elements may have used any of our builds. Put on one zero, their energies agreed within 0.13 meV per atom in nine of ten, but about one magnetic run in fifty ended in another state."}, "notes": ["The moments are spins alone, and a site's is that within a sphere whose radius is about 0.4 of its atom's shortest bond.", "r²SCAN puts the magnetic metals Cr, Fe and Co too low in energy beside many of their compounds, so one that has been made can seem unstable, most of all where that element is among its competing phases.", "Plain r²SCAN's moments in the antiferromagnetic metals that we tested were about right where the measured ones are large, but 1 to 2 μB too high where those are about 2 μB or less. Plain r²SCAN also gives moments, small or large, to many metals that have no magnetic order."], "caution": "Some of these results are doubtful; see the notes after them.", "values": {"magnetic_order": "antiferromagnetic", "kind_of_order_is_decided_in_this_method": false, "net_moment_μB_per_formula_unit": 0.0, "site_moments_μB": {"Co": [0.48, -0.48]}, "list_of_orders": [{"order": "the ground state's order (spins opposed in none of the Co–Co pairs at 2.75 Å, none at 2.87 Å, all at 4.19 Å, all at 5.87 Å and none at 5.91 Å)", "energy_meV_per_magnetic_atom": -1.1}, {"order": "parallel spins (0.4 μB on Co)", "energy_meV_per_magnetic_atom": 0}, {"order": "spins opposed in none of the Co–Co pairs at 2.75 Å, none at 2.87 Å, half at 4.19 Å, half at 5.87 Å and all at 5.91 Å", "energy_meV_per_magnetic_atom": 4.0}, {"order": "spins opposed in none of the Co–Co pairs at 2.75 Å, none at 2.87 Å, half at 4.19 Å, half at 5.87 Å and none at 5.91 Å", "energy_meV_per_magnetic_atom": 6.2}, {"order": "spins opposed in all of the Co–Co pairs at 2.75 Å, none at 2.87 Å, all at 4.19 Å, none at 5.87 Å and none at 5.91 Å (0.3 μB on Co)", "energy_meV_per_magnetic_atom": 21}]}, "structure": {"cell": {"a": 5.633, "b": 5.905, "c": 6.122, "beta": 117.31}, "sites": [["Co", "4e", 0.2435, 0.0084, 0.4976], ["Ge", "4e", 0.3417, 0.6423, 0.6832], ["As", "4e", 0.1602, 0.124, 0.8208]], "relaxed_in": "r²SCAN", "starting_structure": "a calculated one from the Alexandria database"}, "ground_state": {"method": "r²SCAN", "program": "dft", "energy_above_hull_meV_per_atom": 60}, "notes_on_the_results": {"notes": ["By their coarse meshes of k-points, the list's energies can be several meV off.", "The magnetic order is undecided, since the lowest states are too close to rank with confidence. The values are for one of them. Spins are parallel out to 2.88 Å, and opposed in all of the Co–Co pairs at 4.18 Å and in all at 4.22 Å. The spins form alternating (010) layers, 3.0 Å apart.", "This is the lowest state found from 15 collinear starts. The list's distances and energies, per Co, are from rougher runs with fewer k-points, on the structure relaxed from parallel spins. With the two compared states relaxed and with the full k-points, this state lies 0.5 meV per Co below parallel spins. The list leaves out further states, from +19.0 up."]}}